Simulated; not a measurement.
{"material": "amorphous SiO₂/largely crystalline HfO₂ with an oxide layer of 75% Ac and 25% Y", "family": "dipole layers between amorphous silica and largely crystalline hafnia", "design": {"dopant": "Y", "codopant": "Ac", "share": 75}, "added_cations_1e14_per_cm2": {"Ac": 5.44, "Y": 1.81}, "method": "Learned potentials made this structure. NEP89 quenched the two films, and PET-MAD relaxed them, and then, with every mass set to 25 u, melted the middle of the stack at 5000 K, held it at 3200 K for 4.5 ps, cooled it to 1400 K in 9 ps and then to 100 K, and relaxed it. r²SCAN at 500 eV (PAW, Γ point, dipole correction) then relaxed it for up to 12 steps, towards 0.12 eV/Å. Atoms tagged 0 stayed where the potentials put them, and those tagged 2 moved as one body. The undoped stacks' and crystalline oxides' values were calculated beforehand in the DFT code, with the same PAW files. A threshold shift is the vacuum step of a blank, which is the same stack with a layer of HfO₂, less this stack's.", "check_against_measurements": "This method missed its check: for six elements, differences between mean shifts were 0.32 V off, where 0.25 was allowed and predicting no change gives 0.44. That supports a large change's direction, and not its size. The other quantities are unchecked. No measured shift was compared for Ac. Measured with Y alone, in other stacks: −0.14 V for 0.1 nm of its oxide, and −0.22 V for 0.7 nm (Zheng et al., IEEE Transactions on Electron Devices, 2022).", "limits": "There is no silicon channel, gate metal or fixed charge, and the layer was put at the interface by hand. The potentials have no explicit long-range electrostatics. PET-MAD's energies favour large dipoles more than r²SCAN's do, so it probably exaggerates differences between layers. The slab's free faces can set its gap. The melt's height is fixed by an assumed volume for each oxide, which the added thickness mostly repeats.", "note": "This is one small glass. Its step scatters from glass to glass by 0.6 to 1.2 V, depending on the layer, so only the mean of many is a prediction. A state's shares are as the DFT code divides it among the atoms, and another division would give other shares.", "zero_of_the_shifts": "The blank only adds HfO₂ to HfO₂, which should shift nothing, yet its vacuum step lies 0.26 ± 0.05 V from that of the stack with no layer, for an unknown cause. So the zero of these shifts is unsure by about that much, and those from the blank were mostly more negative than the measured ones.", "threshold_shift_of_all_cells_V": {"mean": -0.555, "standard_error": 0.07, "cells": 128, "mean_from_the_stack_with_no_layer": -0.291}, "r2SCAN": {"vacuum_step_hafnia_less_silica_eV": -1.014, "slab_gap_eV": 4.073, "highest_filled_state_shares": {"O": 0.96, "Si": 0.0, "Hf": 0.03, "Y": 0.0, "Ac": 0.0}, "lowest_empty_state_shares": {"O": 0.63, "Si": 0.06, "Hf": 0.05, "Y": 0.13, "Ac": 0.13}, "threshold_shift_V": -0.076, "largest_force_left_eV_per_angstrom": 0.08, "dopants": {"Ac": {"effective_coordination_number": 5.15, "oxygen_bond_angstrom": 2.501, "share_of_its_oxygens_on_Si": 0.33, "share_of_its_oxygens_on_Hf": 0.67}, "Y": {"effective_coordination_number": 5.09, "oxygen_bond_angstrom": 2.259, "share_of_its_oxygens_on_Si": 0.45, "share_of_its_oxygens_on_Hf": 0.73}}, "Si_O_Si_bridges": 43, "oxygens_on_one_Si": 10, "O_O_bonds": 0}, "structure_from_the_learned_potentials": {"cell_angstrom": [10.5, 10.5, 30.0], "elements": "O O O Si O O Si Si O O O O O O Si O O Si Si O O O Si O O Si Si Si Si O O O Si Si O O O O O O O O O Si O Si O O O O O O Si Si Si O Si O Si O Si O O Si O Si Si O O O O O O O Hf Hf O O O Hf O O O Hf O Hf Hf O O O O Hf O Hf O O Hf O Hf O Hf O O Hf O Hf O O O O O O Hf O O O O Hf Hf Hf O O O O O Hf O Hf O O O Hf Hf Hf O O Hf O Hf O O O O O Y O O O O Ac O O Ac O Ac O Ac O Y O O Ac Ac O", "tags": "01010100010011000111100111110000001010000111001100110011100000001111001121211112211112222111111121111222212212222111221122211112121121122122112111111111111111111111", "positions_angstrom": [[1.491, 1.993, 8.925], [2.685, 7.691, 10.33], [9.067, 2.102, 5.419], [4.553, 1.502, 11.722], [9.126, 8.83, 7.576], [0.146, 4.798, 12.281], [10.117, 4.784, 8.3], [3.852, 3.66, 6.588], [1.049, 8.034, 7.643], [6.411, 7.741, 15.637], [8.272, 7.332, 5.576], [5.706, 0.946, 8.146], [7.26, 2.016, 10.002], [0.342, 10.143, 9.086], [5.2, 6.271, 7.202], [8.322, 10.027, 5.381], [3.523, 3.583, 8.148], [0.595, 1.001, 9.874], [9.009, 7.893, 11.336], [3.406, 0.771, 12.712], [7.544, 8.686, 11.69], [2.605, 4.09, 5.675], [10.39, 8.672, 8.579], [1.334, 0.564, 11.276], [8.611, 6.33, 11.587], [8.402, 2.174, 11.15], [6.321, 9.434, 10.83], [9.349, 4.943, 11.3], [1.323, 4.971, 6.05], [8.034, 4.657, 5.772], [4.728, 7.453, 6.196], [4.507, 6.543, 8.65], [7.152, 0.854, 8.897], [3.943, 8.838, 6.492], [3.838, 1.951, 10.316], [4.949, 4.838, 6.498], [10.043, 4.822, 9.871], [9.481, 3.463, 7.596], [6.614, 1.457, 5.7], [8.233, 0.871, 7.678], [0.058, 4.29, 5.31], [7.239, 9.923, 9.602], [1.092, 0.239, 13.873], [3.912, 7.899, 9.338], [1.112, 4.947, 7.678], [1.286, 8.006, 6.031], [9.796, 1.829, 10.37], [2.207, 3.966, 10.508], [4.82, 10.1, 6.066], [6.773, 6.34, 7.463], [8.329, 3.749, 11.561], [9.763, 7.937, 9.898], [9.26, 3.594, 5.979], [5.319, 1.043, 6.555], [2.803, 2.877, 9.417], [5.616, 0.231, 11.577], [1.652, 4.174, 12.007], [9.29, 6.03, 7.661], [9.034, 8.709, 5.952], [0.013, 8.662, 5.302], [8.076, 6.075, 6.58], [2.578, 8.879, 5.642], [1.52, 6.485, 5.553], [8.101, 0.973, 6.055], [5.131, 8.487, 10.325], [1.79, 1.133, 12.749], [4.884, 7.453, 15.117], [1.594, 2.748, 12.8], [3.565, 8.89, 8.071], [4.25, 2.17, 6.159], [6.628, 10.496, 20.589], [8.218, 1.316, 12.466], [7.062, 5.368, 23.991], [9.288, 9.582, 16.203], [4.35, 5.605, 24.091], [2.962, 9.203, 19.908], [9.02, 0.128, 19.233], [1.019, 9.902, 20.663], [2.051, 6.834, 20.811], [4.467, 1.702, 24.13], [8.374, 0.253, 24.133], [4.477, 0.785, 16.568], [7.626, 3.946, 20.859], [9.698, 9.224, 20.413], [6.743, 10.378, 15.153], [7.132, 7.295, 23.305], [1.568, 3.561, 22.522], [5.429, 7.318, 24.524], [0.148, 3.485, 24.11], [7.359, 7.225, 20.336], [0.05, 7.088, 16.911], [3.707, 4.424, 16.877], [8.255, 2.257, 15.878], [8.868, 0.816, 17.236], [8.422, 1.383, 21.746], [9.944, 7.453, 19.582], [9.725, 9.075, 23.926], [2.564, 4.021, 20.816], [3.662, 5.704, 20.506], [4.622, 9.689, 18.7], [7.49, 1.802, 19.888], [8.191, 8.053, 24.698], [8.477, 6.178, 22.16], [9.34, 5.104, 23.685], [5.857, 1.951, 22.698], [4.535, 1.372, 18.575], [2.881, 2.111, 23.049], [5.06, 5.392, 22.276], [3.713, 3.547, 15.047], [2.496, 5.017, 23.528], [3.145, 10.494, 24.29], [8.649, 9.008, 22.216], [6.552, 3.873, 22.543], [1.411, 7.729, 14.535], [2.921, 0.774, 19.671], [5.646, 2.498, 19.771], [10.424, 6.764, 24.171], [4.34, 8.932, 23.76], [6.124, 8.637, 19.944], [5.758, 9.636, 16.746], [4.798, 3.652, 24.605], [5.658, 0.012, 24.251], [8.185, 3.292, 23.589], [5.864, 3.792, 16.766], [0.225, 5.136, 22.126], [8.736, 5.684, 20.168], [4.417, 7.632, 20.261], [9.552, 1.797, 23.468], [8.721, 2.699, 18.475], [0.372, 0.347, 24.078], [3.422, 9.522, 21.943], [7.827, 3.964, 17.034], [6.994, 0.112, 22.625], [1.137, 6.37, 18.456], [0.369, 1.062, 17.301], [3.043, 7.345, 23.986], [1.854, 0.215, 22.557], [4.396, 5.986, 15.631], [1.46, 6.822, 22.779], [5.965, 8.766, 22.357], [0.558, 1.86, 21.892], [6.751, 0.872, 17.92], [1.002, 8.791, 22.894], [4.592, 7.272, 13.509], [4.416, 4.903, 13.599], [8.609, 5.304, 15.76], [1.683, 4.97, 16.851], [2.5, 5.289, 12.806], [7.882, 5.552, 18.321], [0.429, 5.648, 14.986], [0.017, 4.92, 19.278], [3.326, 5.659, 18.597], [8.836, 10.075, 13.853], [1.954, 8.33, 18.412], [1.059, 2.494, 19.104], [10.017, 8.425, 12.458], [1.472, 9.432, 16.299], [4.082, 8.703, 15.797], [8.287, 7.288, 16.97], [3.246, 2.826, 17.983], [6.947, 8.622, 18.076], [2.413, 8.354, 12.545], [5.767, 2.006, 14.992], [5.089, 2.782, 12.559]]}, "structure_after_r2SCAN": {"cell_angstrom": [10.5, 10.5, 30.0], "elements": "O O O Si O O Si Si O O O O O O Si O O Si Si O O O Si O O Si Si Si Si O O O Si Si O O O O O O O O O Si O Si O O O O O O Si Si Si O Si O Si O Si O O Si O Si Si O O O O O O O Hf Hf O O O Hf O O O Hf O Hf Hf O O O O Hf O Hf O O Hf O Hf O Hf O O Hf O Hf O O O O O O Hf O O O O Hf Hf Hf O O O O O Hf O Hf O O O Hf Hf Hf O O Hf O Hf O O O O O Y O O O O Ac O O Ac O Ac O Ac O Y O O Ac Ac O", "tags": "01010100010011000111100111110000001010000111001100110011100000001111001121211112211112222111111121111222212212222111221122211112121121122122112111111111111111111111", "positions_angstrom": [[1.491, 1.993, 8.925], [2.711, 7.702, 10.339], [9.067, 2.102, 5.419], [4.734, 1.473, 11.601], [9.126, 8.83, 7.576], [0.341, 4.771, 12.257], [10.117, 4.784, 8.3], [3.852, 3.66, 6.588], [1.049, 8.034, 7.643], [7.018, 7.544, 15.393], [8.272, 7.332, 5.576], [5.706, 0.946, 8.146], [7.32, 1.983, 10.03], [0.353, 10.138, 9.078], [5.2, 6.271, 7.202], [8.322, 10.027, 5.381], [3.523, 3.583, 8.148], [0.645, 0.972, 9.896], [9.073, 7.796, 11.319], [3.62, 0.767, 12.621], [7.61, 8.582, 11.58], [2.605, 4.09, 5.675], [10.39, 8.672, 8.579], [1.479, 0.559, 11.24], [8.684, 6.228, 11.565], [8.438, 2.102, 11.228], [6.42, 9.349, 10.758], [9.486, 4.869, 11.344], [1.323, 4.971, 6.05], [8.034, 4.657, 5.772], [4.728, 7.453, 6.196], [4.507, 6.543, 8.65], [7.152, 0.854, 8.897], [3.943, 8.838, 6.492], [3.922, 1.901, 10.234], [4.949, 4.838, 6.498], [10.078, 4.73, 9.866], [9.481, 3.463, 7.596], [6.614, 1.457, 5.7], [8.233, 0.871, 7.678], [0.058, 4.29, 5.31], [7.27, 9.882, 9.505], [1.415, 0.17, 13.844], [3.915, 7.896, 9.333], [1.112, 4.947, 7.678], [1.286, 8.006, 6.031], [9.832, 1.72, 10.462], [2.302, 3.934, 10.48], [4.82, 10.1, 6.066], [6.773, 6.34, 7.463], [8.476, 3.672, 11.667], [9.778, 7.88, 9.853], [9.26, 3.594, 5.979], [5.319, 1.043, 6.555], [2.842, 2.828, 9.403], [5.725, 0.156, 11.47], [1.833, 4.125, 12.0], [9.29, 6.03, 7.661], [9.034, 8.709, 5.952], [0.013, 8.662, 5.302], [8.076, 6.075, 6.58], [2.578, 8.879, 5.642], [1.52, 6.485, 5.553], [8.101, 0.973, 6.055], [5.167, 8.44, 10.304], [2.014, 1.092, 12.697], [5.505, 7.253, 14.883], [1.758, 2.695, 12.792], [3.565, 8.89, 8.071], [4.25, 2.17, 6.159], [7.347, 10.466, 20.523], [8.19, 1.256, 12.544], [7.949, 5.268, 23.89], [9.877, 9.388, 16.156], [5.237, 5.505, 23.989], [3.792, 9.025, 19.834], [9.754, -0.163, 19.126], [1.839, 9.719, 20.544], [3.098, 6.778, 20.77], [5.354, 1.603, 24.029], [9.261, 0.154, 24.031], [5.221, 0.68, 16.51], [8.501, 3.865, 20.77], [10.481, 8.945, 20.291], [7.339, 10.25, 15.114], [8.019, 7.196, 23.203], [2.455, 3.461, 22.42], [6.316, 7.218, 24.422], [1.035, 3.386, 24.009], [8.707, 7.572, 20.026], [0.758, 6.953, 16.928], [4.453, 4.258, 16.773], [8.913, 2.11, 15.822], [9.508, 0.639, 17.202], [9.278, 1.289, 21.643], [11.129, 7.167, 19.684], [10.612, 8.976, 23.824], [3.438, 3.949, 20.732], [4.604, 5.568, 20.372], [5.417, 9.585, 18.616], [8.238, 1.756, 19.831], [9.078, 7.954, 24.596], [9.364, 6.078, 22.058], [10.227, 5.005, 23.583], [6.744, 1.852, 22.596], [5.348, 1.267, 18.533], [3.768, 2.012, 22.947], [5.948, 5.292, 22.174], [4.373, 3.372, 14.945], [3.383, 4.918, 23.426], [4.032, 10.394, 24.188], [9.536, 8.909, 22.114], [7.439, 3.774, 22.441], [1.89, 7.648, 14.398], [3.761, 0.625, 19.664], [6.418, 2.508, 19.722], [11.31, 6.665, 24.069], [5.227, 8.832, 23.659], [7.041, 8.624, 19.746], [6.263, 9.43, 16.554], [5.684, 3.553, 24.504], [6.545, -0.087, 24.149], [9.072, 3.192, 23.488], [6.578, 3.699, 16.685], [1.103, 5.042, 22.02], [9.715, 5.607, 20.045], [5.477, 7.455, 20.109], [10.439, 1.697, 23.366], [9.495, 2.544, 18.404], [1.26, 0.248, 23.976], [4.298, 9.373, 21.85], [8.533, 3.814, 16.995], [7.881, 0.012, 22.523], [2.015, 6.202, 18.36], [1.018, 0.876, 17.212], [3.93, 7.246, 23.885], [2.741, 0.116, 22.456], [4.979, 5.819, 15.43], [2.347, 6.723, 22.677], [6.852, 8.667, 22.256], [1.437, 1.759, 21.795], [7.496, 0.82, 17.969], [1.889, 8.692, 22.792], [5.147, 7.066, 13.287], [4.81, 4.731, 13.396], [9.267, 5.154, 15.712], [2.451, 4.831, 16.773], [2.797, 5.136, 12.793], [8.69, 5.439, 18.299], [1.096, 5.499, 14.96], [0.863, 4.704, 19.179], [4.198, 5.529, 18.47], [9.382, 10.055, 13.816], [2.862, 8.133, 18.288], [1.835, 2.275, 19.035], [10.098, 8.294, 12.419], [1.983, 9.246, 16.274], [4.677, 8.54, 15.501], [8.948, 7.153, 16.806], [4.026, 2.684, 17.927], [7.544, 8.451, 17.804], [3.061, 8.35, 12.574], [6.474, 1.915, 14.816], [5.377, 2.74, 12.348]]}, "run_times": ["melt and quench of 2 cells with the learned potential PET-MAD, 64 runs (164 atoms): 2,298 to 8,428 s each on 4 vCPUs (AMD EPYC, Intel Xeon).", "r²SCAN relaxation, 128 runs (164 atoms): 363 to 3,059 s each on 16 vCPUs (AMD EPYC, Intel Xeon).", "HSE06 single point, 4 runs (164 atoms): 1,008 to 1,417 s each on 16 vCPUs (AMD EPYC, Intel Xeon)."]}